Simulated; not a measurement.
{"formula": "C24H30Cl2N2O6", "space_group": "P-1", "property": "Bader charges", "method": {"name": "r²SCAN+rVV10, with Bader's analysis of the density", "program": "our DFT code", "known_error": "In our tests on over 100 crystals, our DFT code's and VASP's mean charges of an element differed by 0.01 e in the median, and by about 0.3 e at most, in perchlorates, where our DFT code's match a calculation with all the electrons."}, "notes": ["Sites are numbered by element in the order of the structure's list, and are given only where an element's atoms differ by 0.05 e or more.", "A Bader charge is not an oxidation state: in a salt it's usually smaller, and in an alloy it also counts how the atoms share the space.", "Our own script averages the atoms' charges, and gives any maximum of the density on a bond between two like atoms of a non-metal or metalloid to those atoms.", "The remaining notes are on the crystal's structure and ground state.", "In a crystal of molecules, the gap in r²SCAN+rVV10 was typically 35 to 45% narrower than by G₀W₀ in our tests."], "structure": {"cell": {"a": 4.997, "b": 8.067, "c": 15.766, "alpha": 75.39, "beta": 89.38, "gamma": 74.97}, "sites": [["C", "2i", 0.0116, 0.4238, 0.3103], ["C", "2i", 0.0633, 0.4927, 0.5448], ["C", "2i", 0.0847, 0.7692, 0.0551], ["C", "2i", 0.1025, 0.3224, 0.1698], ["C", "2i", 0.1022, 0.0356, 0.753], ["C", "2i", 0.1108, 0.0725, 0.834], ["C", "2i", 0.116, 0.813, 0.1398], ["C", "2i", 0.1352, 0.883, 0.3023], ["C", "2i", 0.1375, 0.4074, 0.4005], ["C", "2i", 0.2178, 0.3262, 0.2567], ["C", "2i", 0.356, 0.7371, 0.1953], ["C", "2i", 0.3649, 0.7709, 0.277], ["H", "2i", 0.0609, 0.436, 0.7253], ["H", "2i", 0.1342, 0.3518, 0.58], ["H", "2i", 0.1712, 0.629, 0.6823], ["H", "2i", 0.2085, 0.2667, 0.4361], ["H", "2i", 0.2084, 0.2218, 0.0709], ["H", "2i", 0.2485, 0.5431, 0.5363], ["H", "2i", 0.2779, 0.946, 0.7332], ["H", "2i", 0.2962, 0.0131, 0.8771], ["H", "2i", 0.3049, 0.188, 0.2935], ["H", "2i", 0.2871, 0.6639, 0.9611], ["H", "2i", 0.3231, 0.4573, 0.3928], ["H", "2i", 0.396, 0.3826, 0.2433], ["H", "2i", 0.5028, 0.693, 0.04], ["H", "2i", 0.4528, 0.2902, 0.6787], ["H", "2i", 0.465, 0.3533, 0.8232], ["O", "2i", 0.1353, 0.601, 0.8602], ["O", "2i", 0.1541, 0.2005, 0.9789], ["O", "2i", 0.2882, 0.2255, 0.1294], ["N", "2i", 0.3111, 0.6952, 0.0188], ["Cl", "2i", 0.1469, 0.9204, 0.4061]], "relaxed_in": "r²SCAN+rVV10", "starting_structure": "a measured one from the Crystallography Open Database"}, "values": {"mean_charges_e": {"C": 0.27, "H": 0.14, "O": -1.25, "N": -1.32, "Cl": -0.25}, "charges_of_unlike_sites_e": {"C1": 0.04, "C2": 0.03, "C3": 1.53, "C4": 1.66, "C5": 0.02, "C6": -0.01, "C7": -0.02, "C8": 0.02, "C9": 0.03, "C10": 0.0, "C11": -0.03, "C12": 0.02, "H1": 0.0, "H2": -0.02, "H3": 0.0, "H4": 0.0, "H5": 0.65, "H6": -0.01, "H7": 0.08, "H8": 0.12, "H9": 0.03, "H10": 0.5, "H11": -0.01, "H12": 0.05, "H13": 0.49, "H14": 0.08, "H15": 0.1}, "mean_basin_volumes_Å3": {"C": 8.7, "H": 5.6, "O": 17.2, "N": 16.6, "Cl": 31.5}}, "ground_state": {"method": "r²SCAN+rVV10", "program": "our DFT code", "energy_above_hull_meV_per_atom": 162, "magnetic_order": "none"}, "notes_on_the_results": {"notes": ["The basins leave out 3% of the cell, where the density is under 0.001 electrons per bohr³.", "The remaining notes are on the crystal's structure and ground state.", "Its volume ends 6% smaller than in the measured structure from which it began. The calculation leaves out thermal and zero-point expansion."]}, "run_times": {"this_property": ["Our DFT code, r²SCAN+rVV10 single point with Bader charges (64 atoms, 80 k-points): 47 s on 16 vCPUs (Intel Xeon)."]}}